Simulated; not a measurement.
{"formula": "La2IrSn8", "space_group": "P4/mmm", "property": "Bader charges", "method": {"name": "r²SCAN, with Bader's analysis of the density", "program": "our DFT code", "known_error": "In our tests on over 100 crystals, our DFT code's and VASP's mean charges of an element differed by 0.01 e in the median, and by about 0.3 e at most, in perchlorates, where our DFT code's match a calculation with all the electrons."}, "notes": ["Sites are numbered by element in the order of the structure's list, and are given only where an element's atoms differ by 0.05 e or more.", "A Bader charge is not an oxidation state: in a salt it's usually smaller, and in an alloy it also counts how the atoms share the space.", "Our own script averages the atoms' charges, and gives any maximum of the density on a bond between two like atoms of a non-metal or metalloid to those atoms.", "Electrons between the atoms, as in an electride, count as an atom's unless the density has a maximum there.", "The values leave out spin–orbit coupling.", "The remaining notes are on the crystal's structure and ground state.", "r²SCAN puts grey tin, the reference for Sn, about 0.1 eV per atom too far below white tin, the metal (against the real difference in Mehl et al., arXiv:2010.07168). So a metal's formation energy can be about 0.1 eV too high for each Sn atom, as our fit to measured intermetallics also finds, with a wide scatter. That changes its energy above the hull only where elemental Sn is a competing phase."], "values": {"mean_charges_e": {"La": 1.35, "Ir": -1.24, "Sn": -0.18}, "charges_of_unlike_sites_e": {"Sn1": -0.5, "Sn2": -0.43, "Sn3": 0.1}, "mean_basin_volumes_Å3": {"La": 22.5, "Ir": 24.2, "Sn": 26.8}}, "structure": {"cell": {"a": 4.763, "c": 12.507}, "sites": [["La", "2g", 0, 0, 0.3125], ["Ir", "1a", 0, 0, 0], ["Sn", "2e", 0, 0.5, 0.5], ["Sn", "2h", 0.5, 0.5, 0.3008], ["Sn", "4i", 0, 0.5, 0.1196]], "relaxed_in": "r²SCAN", "starting_structure": "a calculated one from the Alexandria database"}, "ground_state": {"method": "r²SCAN", "program": "our DFT code", "energy_above_hull_meV_per_atom": 59, "magnetic_order": "none"}, "run_times": {"this_property": ["Our DFT code, r²SCAN single point with Bader charges (11 atoms, 324 k-points): 36 s on 4 vCPUs (AMD EPYC)."]}}